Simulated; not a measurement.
{"formula": "K3OI", "space_group": "Pm-3m", "property": "point defect", "of": {"defect": "K vacancy"}, "method": {"name": "HSE06 supercell at one k-point, with the atoms held where r²SCAN+rVV10 left them after a search in PBEsol, and corrected for its size", "program": "VASP 6.6.1, with our DFT code for the band gap and the permittivities, and pydefect 0.10.1 for the correction", "known_error": "This sort of defect wasn't checked systematically, but donors' levels deeper than 0.1 eV were 0.3 eV from measured ones on average, and anion vacancies' 0.5 eV; it binds localised holes less deeply than our study in r²SCAN, by up to 2 eV in the widest gaps."}, "notes": ["Charges from +1 to −1 were calculated, in a supercell of 50 atoms whose images lie 11.7 Å apart. There, at one mean-value k-point, away from Γ, VASP relaxed seven defect structures with PBEsol, and then, with r²SCAN+rVV10, the best at each charge that the defect held. A relaxation stops, often at its first step in the second functional, once it is predicted to gain under 4 meV more in the first or 8 meV in the second, and that gain is counted. One that runs out of steps may have up to 50 meV left. The size correction (after Kumagai and Oba) uses a static permittivity of 7.8.", "VASP then ran HSE06 on three of the defect's structures and on the perfect cell, with the atoms held. Those are the states that were stable in r²SCAN or might become so, and the hybrid hasn't tested any other charge. The valence-band top is the perfect cell's highest level, moved by r²SCAN's step from its k-point to the true top, and the gap of 2.4 eV is HSE06's by our DFT code. These values leave out spin–orbit coupling, which hardly changes the ground state's gap.", "The remaining notes are on the crystal's structure and ground state.", "The gap in r²SCAN+rVV10 is typically 20 to 30% too narrow, by our tests."], "caution": "Some of these results are doubtful; see the notes after them.", "structure": {"cell": {"a": 5.25}, "sites": [["K", "3c", 0, 0.5, 0.5], ["O", "1b", 0.5, 0.5, 0.5], ["I", "1a", 0, 0, 0]], "relaxed_in": "r²SCAN+rVV10", "starting_structure": "a measured one from the Crystallography Open Database"}, "values": {"stable_charges": null, "transition_levels": null}, "ground_state": {"method": "r²SCAN+rVV10", "program": "our DFT code", "energy_above_hull_meV_per_atom": 0, "magnetic_order": "none"}, "notes_on_the_results": {"notes": ["Its levels in HSE06 aren't settled, since not every run finished soundly.", "Counting from the valence-band top, the study from r²SCAN+rVV10's energies, in the same gap, has (0/−1) at 1.02 eV. That study's energy at a charge of 0 isn't plain r²SCAN's, whose self-interaction tends to spread a carrier. The trapped hole's energy is taken from its orbital, as calculated in the same structure without that carrier.", "These further numbers aren't settled. By HSE06's own states, at 0 and −1, (0/−1) lies 0.59 eV above the valence-band top.", "The remaining notes are on the crystal's structure and ground state.", "Learned potentials relaxed some other structures of this formula and put them higher, and DFT didn't calculate them, so one may still be lower."]}, "run_times": {"this_property": ["Our DFT code, r²SCAN single point, 2 runs (5 atoms): 5 s (54 k-points) and 5 s (256 k-points) on 4 vCPUs (AMD EPYC).", "Our DFT code, r²SCAN single point with band energies, 2 runs (5 atoms, 54 k-points): 5 s (bands at 2 k-points) and 7 s (bands at 36 k-points) on 4 vCPUs (AMD EPYC).", "Our DFT code, HSE06 single point (5 atoms, 54 k-points): 9 s on 16 vCPUs (AMD EPYC).", "Our DFT code, r²SCAN single point with band energies (5 atoms, 128 k-points, bands at 4 k-points): 6 s on 4 vCPUs (AMD EPYC).", "Our DFT code, r²SCAN DFPT Γ-point phonons, permittivity and Born charges with their ground state (5 atoms, 5×5×5 k-mesh, further k-points of its own for the field's response): 32 s on 4 vCPUs (AMD EPYC).", "pydefect, finite-size charge corrections, 13 runs: 2 to 3 s each on 4 vCPUs (AMD EPYC), summing to 29 s.", "Its runs, timed or not, include those on the perfect crystal, and the semilocal search for the defect's structures."]}}